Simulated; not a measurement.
{"material": "amorphous As₁₄Se₅₉Te₂₇", "nominal_atomic_percent": {"As": 14.0, "Se": 59.0, "Te": 27.0}, "how_its_cells_were_made": "A learned potential (a NEP) cooled 6 melts of about 100 atoms (starting temperature 1200 K) at 0.7 K/ps, under 0.3 GPa, and another, PET-MAD, annealed them. VASP, in r²SCAN+rVV10 without spin, then relaxed each glass's atoms and volume at 0 K. The melts were cooled under a load, which was chosen to bring six trial glasses near their measured densities. So fast a quench leaves more disorder than a real glass has, and the composition may really crystallise or unmix.", "cell": "Number 5 of 6. One cell's values scatter about the glass's.", "atoms_in_the_cell": {"As": 14, "Se": 59, "Te": 27}, "structure": {"method": "A learned potential's quench, last relaxed in r²SCAN+rVV10 by our DFT code.", "cubic_cell_side_angstrom": 14.723, "positions_angstrom": {"As": [[3.71, 10.44, 12.75], [11.55, 5.17, 14.28], [9.56, 12.82, 2.18], [11.15, 4.48, 3.04], [1.97, 6.38, 0.93], [13.99, 9.47, 2.96], [1.61, 2.98, 10.03], [6.75, 13.67, 9.71], [3.3, 13.9, 11.68], [1.43, 8.78, 6.79], [2.22, 5.68, 4.55], [6.94, 3.2, 13.36], [13.31, 9.11, 10.03], [6.93, 10.3, 14.17]], "Se": [[14.61, 7.28, 7.87], [12.82, 6.84, 0.77], [13.8, 2.24, 2.27], [7.39, 13.27, 5.53], [7.7, 12.6, 11.68], [13.64, 11.04, 8.53], [9.23, 13.59, 7.09], [7.61, 11.46, 2.5], [6.33, 5.24, 1.89], [7.2, 2.55, 6.72], [13.87, 5.92, 6.07], [5.63, 11.8, 8.76], [4.81, 14.28, 3.88], [13.8, 10.53, 5.11], [12.28, 1.52, 12.97], [4.16, 12.25, 2.91], [4.9, 0.38, 10.32], [1.63, 10.75, 13.89], [9.87, 5.42, 1.24], [2.87, 4.22, 0.15], [1.6, 9.65, 2.65], [10.62, 2.19, 8.02], [7.35, 8.88, 12.24], [9.23, 3.32, 12.41], [8.61, 0.31, 2.02], [11.17, 7.63, 4.51], [8.84, 7.83, 4.11], [13.06, 1.25, 5.79], [3.63, 7.45, 3.6], [14.27, 2.77, 4.6], [4.99, 2.08, 7.16], [4.67, 9.61, 0.07], [5.81, 5.89, 11.2], [10.94, 8.75, 9.72], [0.87, 14.61, 8.86], [9.21, 4.09, 4.44], [2.91, 1.1, 13.11], [4.01, 6.78, 12.51], [9.93, 12.22, 14.6], [0.87, 4.7, 11.58], [0.59, 5.78, 2.79], [0.09, 7.14, 14.28], [0.81, 0.49, 13.92], [6.74, 0.81, 13.3], [2.08, 14.63, 5.22], [13.31, 0.52, 11.13], [1.23, 10.55, 8.45], [10.98, 10.27, 0.65], [3.43, 7.84, 7.9], [12.73, 6.34, 11.44], [1.78, 4.0, 7.84], [11.42, 2.23, 2.16], [3.54, 3.7, 4.07], [4.7, 12.65, 13.17], [12.93, 10.24, 12.13], [7.94, 8.75, 0.98], [9.98, 1.08, 12.91], [10.86, 13.27, 5.47], [5.58, 3.54, 11.36]], "Te": [[10.25, 11.04, 8.78], [10.39, 6.8, 12.58], [11.93, 4.41, 9.82], [2.05, 6.8, 10.91], [2.45, 2.61, 2.05], [1.27, 13.72, 1.42], [13.35, 14.03, 2.03], [10.1, 12.88, 10.82], [0.06, 13.99, 6.59], [5.95, 6.58, 4.09], [13.38, 11.29, 1.01], [7.34, 9.01, 7.95], [4.22, 4.56, 7.6], [7.37, 3.16, 2.93], [1.8, 12.02, 4.0], [7.36, 6.91, 13.93], [8.71, 5.47, 9.57], [11.35, 6.16, 6.73], [8.01, 10.39, 4.83], [0.17, 11.83, 12.1], [5.13, 8.9, 6.28], [8.25, 6.5, 7.0], [11.16, 10.59, 5.16], [6.28, 0.22, 1.03], [8.43, 2.63, 9.07], [13.84, 2.28, 9.27], [5.02, 13.24, 6.57]]}}, "density": {"method": "The volume that VASP's r²SCAN+rVV10 gave after the learned potential's quench.", "known_error": "It was about 4% under the measured density in 32 chalcogenide glasses and films.", "g_per_cm3": 4.76}, "thermal_conductivity": {"method": "Calculated by the harmonic theory of Allen and Feldman, in r²SCAN+rVV10 without spin, by our plane-wave PAW DFT code. That relaxed the cell's atoms again at its volume, to 0.003 eV/Å, and found its force constants by perturbation theory, at 300 eV and Γ. They were interpolated to 4×4×4 wavevectors, with the long-ranged forces of the Born charges. A mode's diffusivity sums its couplings to the others by the heat flux, and we gave that sum's delta function a Gaussian's standard deviation of 0.32 meV, which is four spacings of the lower half of the modes. The modes have Bose–Einstein statistics, and the structure is frozen at every temperature. Anharmonicity, the long free paths of sound waves, any electrons' heat and a film's interfaces are left out.", "known_error": "It usually reads low, and it failed its check on changes. For about 35 chalcogenide glasses and films at room temperature, it gave a median of about 0.75 of the measured value, and 0.6 to 1.15 for eight in ten. Most bulk selenides read about 0.7, as did Ge₂Sb₂Te₅, the best-measured film, while one laboratory's films and two Te-rich glasses mostly read high. It followed the changes among bulk Ge–Ga–Se glasses, but among like tellurides it did worse than assuming none. Other temperatures are unchecked, and many such glasses soften or crystallise below 600 K.", "at_300_k_w_per_m_k": 0.143, "along_x_y_and_z_at_300_k_w_per_m_k": [0.184, 0.118, 0.128], "by_temperature_w_per_m_k": {"100 K": 0.134, "150 K": 0.139, "200 K": 0.141, "250 K": 0.142, "300 K": 0.143, "400 K": 0.144, "500 K": 0.144, "600 K": 0.144}}, "dielectric_response": {"method": "Perturbation theory in r²SCAN+rVV10 by our DFT code, on one shifted k-point, with the ions' part from the harmonic modes at Γ. One soft mode can dominate that part in a cell.", "known_error": "These weren't checked against measurements, and defect levels in a quenched cell's gap can inflate them. In 99 chalcogenide cells the electronic constant was a median 6% above that of a method in VASP, and the static one 9%. In this cell, the program warned that the k-points may be too few for this response.", "electronic_dielectric_constant": 10.4, "static_dielectric_constant": 17.0, "mean_born_charges_e": {"As": 1.57, "Se": -0.81, "Te": 0.95}}, "run_times": ["r²SCAN+rVV10 relaxation, perturbation theory with a field and Allen–Feldman sums in our DFT code (100 atoms): 1,618 s on 16 vCPUs (AMD EPYC)."]}